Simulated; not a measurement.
{"formula": "Ba2NpRuO6", "space_group": "Fm-3m", "property": "Bader charges", "method": {"name": "r²SCAN+U (U = 1 eV on Np), with Bader's analysis of the density", "program": "our DFT code", "known_error": "In our tests on over 100 crystals, our DFT code's and VASP's mean charges of an element differed by 0.01 e in the median, and by about 0.3 e at most, in perchlorates, where our DFT code's match a calculation with all the electrons."}, "notes": ["A Bader charge is not an oxidation state: in a salt it's usually smaller, and in an alloy it also counts how the atoms share the space.", "Our own script averages the atoms' charges, and gives any maximum of the density on a bond between two like atoms of a non-metal or metalloid to those atoms.", "Electrons between the atoms, as in an electride, count as an atom's unless the density has a maximum there.", "The values leave out spin–orbit coupling.", "The remaining notes are on the crystal's structure and ground state.", "The ground state's moments on neptunium are the spins alone, without the orbital moments that spin–orbit coupling brings. The real moments on neptunium, and their order, may be quite different, or they may vanish.", "The magnetic orders were compared without spin–orbit coupling, which is strong on Ru, and can change which is lowest.", "r²SCAN+U can choose the wrong magnetic order, or give one to a crystal that really has none."], "caution": "The crystal's structure or ground state is in some doubt; see the notes after the results.", "values": {"mean_charges_e": {"Ba": 1.58, "Np": 2.44, "Ru": 1.81, "O": -1.24}, "mean_basin_volumes_Å3": {"Ba": 22.6, "Np": 15.3, "Ru": 10.7, "O": 12.8}}, "structure": {"cell": {"a": 8.399}, "sites": [["Ba", "8c", 0.25, 0.25, 0.25], ["Np", "4a", 0, 0, 0], ["Ru", "4b", 0.5, 0.5, 0.5], ["O", "24e", 0.2614, 0, 0]], "relaxed_in": "r²SCAN+U (U = 1 eV on Np)", "starting_structure": "a calculated one from the Alexandria database"}, "ground_state": {"method": "r²SCAN+U", "program": "our DFT code", "energy_above_hull_meV_per_atom": 0, "magnetic_order": "ferrimagnetic"}, "notes_on_the_results": {"notes": ["The remaining notes are on the crystal's structure and ground state.", "The crystal comes out as a metal with its U, which suits insulators: a U favours moments, and an order of charges or orbitals that would open a gap can be missed."]}, "run_times": {"this_property": ["Our DFT code, r²SCAN+U single point with Bader charges (10 atoms, 9×9×9 k-mesh, spin-polarised): 40 s on 4 vCPUs (Intel Xeon)."]}}